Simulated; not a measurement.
{"formula": "YCoZn4", "space_group": "Pmma", "property": "electric field gradients and quadrupole couplings", "method": {"name": "r²SCAN", "program": "dft", "known_error": "In our tests on 74 crystals, none a known magnet or with a U, 83 quadrupole couplings lay typically 10% from the measured ones, but small ones can be far off, and in four salts with nearly degenerate d orbitals Fe's Mössbauer splittings were mostly 1.6 to 3 times too large."}, "notes": ["The gradients are for atoms at rest. Vzz is the tensor's principal value of largest size. A coupling is the size of eQVzz/h, for the isotope's tabulated quadrupole moment Q (Stone, IAEA, INDC(NDS)-0833, 2021). A site's number counts its element's sites in the structure's order.", "The remaining notes are on the crystal's structure and ground state.", "r²SCAN puts the magnetic metals Cr, Fe and Co too low in energy beside many of their compounds, so one that has been made can seem unstable, most of all where that element is among its competing phases."], "caution": "Some of these results are doubtful; see the notes after them.", "structure": {"cell": {"a": 7.382, "b": 3.937, "c": 6.697}, "sites": [["Y", "2e", 0.25, 0, 0.3895], ["Co", "2e", 0.25, 0, 0.7859], ["Zn", "2a", 0, 0, 0], ["Zn", "2f", 0.25, 0.5, 0.0404], ["Zn", "4j", 0.063, 0.5, 0.6963]], "relaxed_in": "r²SCAN", "starting_structure": "a calculated one from the Alexandria database"}, "values": {"sites": {"Y": {"Vzz_1e21_V_per_m2": 3.53, "asymmetry": 0.46}, "Co": {"Vzz_1e21_V_per_m2": -2.07, "asymmetry": 0.95, "Vzz_axis": "at 47° to its shortest bond (to Zn)", "isotope": "59Co", "quadrupole_coupling_size_MHz": 21.0, "highest_NQR_line_MHz": 4.06}, "Zn1": {"Vzz_1e21_V_per_m2": -8.86, "asymmetry": 0.17, "isotope": "67Zn", "quadrupole_coupling_size_MHz": 26.1, "highest_NQR_line_MHz": 7.8}, "Zn2": {"Vzz_1e21_V_per_m2": 5.9, "asymmetry": 0.07, "isotope": "67Zn", "quadrupole_coupling_size_MHz": 17.4, "highest_NQR_line_MHz": 5.22}, "Zn3": {"Vzz_1e21_V_per_m2": 4.75, "asymmetry": 0.5, "isotope": "67Zn", "quadrupole_coupling_size_MHz": 14.0, "highest_NQR_line_MHz": 4.02}}}, "ground_state": {"method": "r²SCAN", "program": "dft", "energy_above_hull_meV_per_atom": 100, "magnetic_order": "antiferromagnetic"}, "notes_on_the_results": {"notes": ["By Löwdin's projections, Co's d orbitals hold 8.18 electrons, and dxy + dx²−y² − (dxz + dyz)/2 − dz² is +0.02, with z along the axis of Vzz. These counts move charge from anions to cations, so they compare only between sites with like neighbours, and to about 0.03 electron. A positive imbalance makes Vzz more positive, but uneven p orbitals, which aren't counted, often outweigh it.", "At Y, Zn1, Zn2 and Zn3, a coarser mesh of k-points may change the gradient by up to a quarter, or by 0.04 × 10²¹ V/m² where it is small.", "The gradients are those of the magnetic state, whose order, uneven filling of the orbitals or slight distortion can give a site a gradient or an asymmetry that the structure's symmetry forbids. Where it makes a site's atoms differ, the largest is given. Vzz runs from +4.56 to +4.75 at Zn3. An NQR line leaves out the hyperfine field of that order, which would split it.", "Where the asymmetry is near 1, Vzz's sign and axis say little.", "The remaining notes are on the crystal's structure and ground state.", "Only some starts reach its moments, and DFT often gives such a metal moments that the real one lacks, so this one's may not be real."]}, "run_times": {"this_property": ["r²SCAN single point with electric field gradients, 2 runs (24 atoms, spin-polarised): 83 s (240 k-points) and 3.0 min (500 k-points) on 16 vCPUs (AMD EPYC).", "r²SCAN single point (24 atoms, 240 k-points, spin-polarised): 2.6 min on 16 vCPUs (AMD EPYC).", "Together these used 1.9 vCPU-hours."]}}